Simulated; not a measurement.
{"molecule": "RuI", "what": "How ruthenium monoiodide ionises, takes up an electron and breaks into ions, in the gas", "formula": "IRu", "about": "Each species is calculated as one molecule in vacuum, in its lowest form found. Molecules are chosen to fill series, and some have never been made.", "series": ["The ions of MI, in the gas", "The ions of RuX, in the gas", "The ions of RuOₙI, in the gas", "The ions of RuIₙ, in the gas", "The ions of RuI(CO)ₙ, in the gas", "Ions by the loss of I from MI, in the gas", "Ions by the loss of X from RuX, in the gas", "Ions by the loss of I from RuOₙI, in the gas", "Ions by the loss of I from RuIₙ, in the gas", "Ions by the loss of I from RuI(CO)ₙ, in the gas"], "method": {"program": "PySCF 2.15.1, with density fitting. Our own code converges most of its orbitals, by direct minimisation, moves the atoms, and does some of its sums in a faster order.", "structures": "Relaxed in ωB97X-D3(BJ) and def2-TZVP (def2-SVP on C and H past 12 atoms), with core potentials beyond Kr, and with diffuse s and p functions for an anion. Differences of its forces gave the harmonic vibrations. Hirshfeld's charges and spins rest on spherical, spin-restricted Hartree–Fock atoms in their ground configurations, with fractional fillings.", "search": "A neutral's shapes, conformers and spins were searched with the learned potential OrbMol-v2, and then with DFT. Each ion was relaxed in its likely spins, first in def2-SVP, from the neutral's structure, from forms that the potential proposed and, with up to 8 atoms, from stretched and bent ones. It's the lowest form that any start reached, even if its bonds changed. Other isomers weren't searched for, and may lie lower.", "energies": "Differences of single points on those structures, with all electrons and scalar relativity (X2C), in x2c-TZVPPall with diffuse s, p and d functions (on H, x2c-TZVPall with a diffuse s). Each electronic state is the lowest found in ωB97X-D3(BJ), and the other methods start from it. Open shells are unrestricted, and so is a singlet where that was found to lower it. The main method is ωB97M-V, whose VV10 term is added after convergence, and B2GP-PLYP is a double hybrid. Each species has the spin that is lowest in ωB97M-V, unless all three other functionals put another lower. PBE0, and r²SCAN more so, tend to spread a hole or an extra electron too widely, which makes such ions too stable. An anion counts only if it holds its electron, in ωB97M-V and at its own structure, since the energy of one that doesn't depends on the basis.", "CCSD(T)": "On BHandHLYP's determinant of the same state, in x2c-QZVPPall with diffuse s to f functions (on H, x2c-TZVPPall with diffuse s and p). The empty orbitals are cut to the natural ones with fillings over about 10⁻⁴, and MP2 adds the rest. The valence is correlated, with the outer core of groups 1 to 12 and the filled d shell of groups 13 and 14. It isn't extrapolated to a complete basis.", "shared_terms": "Every method's value includes the same spin–orbit shift, from two-component X2C with Boettger's screening, in a split-valence basis, with 30% exact and 70% non-collinear Slater exchange, whose spin part is scaled where a transition metal's spin would otherwise change. In tests that scaling itself lowered a state by up to 0.14 eV (2% of an ionisation energy), and which states had it isn't recorded. The shift can also miss much of a degenerate level's lowering, which matters most in small radicals of heavy metals. Adiabatic values and thresholds are for 0 K, with the same unscaled zero-point energies. Vertical ones have none. An affinity is positive where the anion lies below the neutral.", "neutrals_whose_search_was_refined_in_PBE0-D3(BJ)_in_dft": ["RuI"]}, "checks_against_measurements": ["On 24 measured vertical ionisation energies of transition metals' compounds (d⁰ and d¹⁰ halides and oxides, metallocenes and two carbonyls), ωB97M-V is off by a mean of 0.22 eV (2.3%), which passes the limit of 5% that was set beforehand, as do its trends. It had no case like this one, so this counts as unchecked.", "On 23 measured adiabatic ionisation energies of transition metals' compounds (small oxides, carbonyls, Cp compounds and three monofluorides), ωB97M-V is off by a mean of 0.22 eV (2.9%), which passes the limit of 5% that was set beforehand, as do its trends. It had no case like this one, so this counts as unchecked.", "On 36 measured adiabatic electron affinities of transition metals' compounds (mostly oxides and carbonyls, with only two halides), ωB97M-V is off by a mean of 0.20 eV (9.8%), which passes the limit of 12% that was set beforehand, as do its trends. It had no case like this one, so this counts as unchecked.", "On 14 measured vertical detachment energies (two thirds of them of metal halides' closed-shell anions), ωB97M-V is off by a mean of 0.13 eV (2.7%), but that is too few to judge. It gave no value for 1 more. Its mean signed error is -2.0%, and its largest is 0.22 eV. Its differences between related molecules are 17% off, and 5 of the 5 that are clearly not zero have the right sign. The other methods' mean errors are PBE0-D3(BJ) 11.1% on 14, r²SCAN-D4 15.0% on 14, B2GP-PLYP-D3(BJ) 5.4% on 14, CCSD(T) 1.2% on 14.", "On 16 measured thresholds of dissociative ionisation (of halomethanes, three hydrides and three carbonyls), ωB97M-V is off by a mean of 0.25 eV (2.1%), which passes the limit of 3% that was set beforehand, as do its trends. It had no case like this one, so this counts as unchecked.", "Vertical affinities and the other thresholds have no check of their own."], "check_of_the_search": "120 of these molecules, of up to 25 atoms, were drawn at random and calculated again from other starts, with twice the search. Of 63 main-group ones, 59 kept their ionisation energies and adiabatic affinity within 0.05 eV (about 0.5% of an ionisation energy), and in 1 a value changed by over 0.2 eV or only one search found the ion. Of 57 with a transition metal, 54 kept their ionisation energies and adiabatic affinity within 0.05 eV (about 0.5% of an ionisation energy), and in none a value changed by over 0.2 eV or only one search found the ion.", "check_in_a_second_code": "Psi4 1.11 repeated ωB97M-V's single points for 56 small molecules drawn at random, from its own first guess and with no search for the electronic state. Of 99 adiabatic ionisation energies and affinities, 88 agree within 0.02 eV (about 0.2% of an ionisation energy, or 1% of an affinity), and 9 differ by over 0.1 eV. In 8 of those Psi4's total energies are the higher, as they would be if it stopped in a higher state. The median difference is 0.3 meV. ", "doubts": ["One determinant may give only part of the spin–orbit lowering of the free Ru, so thresholds that produce it may be too high.", "One determinant may give only part of the spin–orbit lowering of the free Ru⁺, so thresholds that produce it may be too high.", "One determinant may give only part of the spin–orbit lowering of the free Ru⁻, so thresholds that produce it may be too high.", "ωB97X-D3(BJ)'s bonds from iodine to heavy atoms are often 1 to 2% shorter than PBE0-D3(BJ)'s, and probably too short and stiff. We estimate that this lowers every method's vertical affinity and detachment energy by about 0.05 eV for each iodine, and by up to 0.3 eV (10 to 17%) in SnI4.", "Some of these results are doubtful; see the notes after them."], "ionisation": {"vertical_ionisation_energy": {"eV": {"ωB97M-V": 8.0, "PBE0-D3(BJ)": 7.74, "r²SCAN-D4": 7.66, "B2GP-PLYP-D3(BJ)": 7.8, "CCSD(T)": 7.76}, "agreement": "They agree on its sign, and span 0.34 eV (4% of ωB97M-V's).", "of_which_eV": {"spin–orbit": -0.01}}, "adiabatic_ionisation_energy": {"eV": {"ωB97M-V": 7.99, "PBE0-D3(BJ)": 7.74, "r²SCAN-D4": 7.66, "B2GP-PLYP-D3(BJ)": 7.79, "CCSD(T)": 7.77}, "agreement": "They agree on its sign, and span 0.33 eV (4% of ωB97M-V's).", "of_which_eV": {"zero-point": 0.01, "spin–orbit": 0.0}}, "the_ion's_relaxation_from_the_neutral's_structure_in_ωB97M-V_eV": -0.02, "the_orbital_that_is_emptied_in_ωB97M-V": {"percent_on": {"Ru 4d": 68, "Ru 5s": 18, "I 5p": 12}, "rms_radius_Å": 1.5, "without_that_electron_it_is_a": "quintet"}}, "attachment": {"vertical_electron_affinity": {"eV": {"ωB97M-V": 1.31, "PBE0-D3(BJ)": 1.42, "r²SCAN-D4": 1.53, "B2GP-PLYP-D3(BJ)": 1.41, "CCSD(T)": 1.55}, "agreement": "They agree on its sign, and span 0.24 eV (18% of ωB97M-V's).", "of_which_eV": {"spin–orbit": -0.01}}, "adiabatic_electron_affinity": {"eV": {"ωB97M-V": 1.45, "PBE0-D3(BJ)": 1.56, "r²SCAN-D4": 1.65, "B2GP-PLYP-D3(BJ)": 1.55, "CCSD(T)": 1.68}, "agreement": "They agree on its sign, and span 0.23 eV (16% of ωB97M-V's).", "of_which_eV": {"zero-point": 0.0, "spin–orbit": -0.01}}, "anion's_vertical_detachment_energy": {"eV": {"ωB97M-V": 1.47, "PBE0-D3(BJ)": 1.55, "r²SCAN-D4": 1.72, "B2GP-PLYP-D3(BJ)": 1.57, "CCSD(T)": 1.74}, "agreement": "They agree on its sign, and span 0.27 eV (18% of ωB97M-V's).", "of_which_eV": {"spin–orbit": -0.04}}, "the_ion's_relaxation_from_the_neutral's_structure_in_ωB97M-V_eV": -0.15, "the_extra_electron's_orbital_in_the_relaxed_anion_in_ωB97M-V": {"percent_on": {"Ru 5s": 68, "I 5p": 13, "beyond the free atoms' filled and partly filled shells": 13}, "rms_radius_Å": 2.4, "without_that_electron_it_is_a": "quartet"}}, "breaking": {"a_threshold_is": "The least energy that an electron has to bring, for two parts at rest in their lowest forms. An ion can appear later than that, since no barrier or rate of breaking is calculated, and attachment happens only at the molecule's resonances, which aren't calculated either. A negative threshold means that the step gives out energy. To break a bond into neutrals or an ion pair, an electron usually has to excite the molecule first, which can take several eV more than the energy given. Only the breaks that are listed were calculated, and another, such as one within a ligand or the loss of H2 or HX, may need less.", "breaks": [{"parts": [{"species": "Ru", "name": "ruthenium atom", "spins": {"Ru": "quintet", "Ru⁺": "quartet", "Ru⁻": "quartet"}, "in_ωB97M-V_eV": {"adiabatic ionisation energy": 6.88, "adiabatic electron affinity": 0.95}}, {"species": "I", "name": "iodine atom", "spins": {"I": "doublet", "I⁺": "triplet", "I⁻": "singlet"}, "in_ωB97M-V_eV": {"adiabatic ionisation energy": 10.32, "adiabatic electron affinity": 2.92}}], "thresholds": [{"bond dissociation energy at 0 K": "RuI → Ru + I", "eV": {"ωB97M-V": 2.72, "PBE0-D3(BJ)": 2.58, "r²SCAN-D4": 2.66, "B2GP-PLYP-D3(BJ)": 2.62, "CCSD(T)": 2.56}, "agreement": "They agree on its sign, and span 0.16 eV (6% of ωB97M-V's).", "of_which_eV": {"zero-point": -0.01, "spin–orbit": -0.27}}, {"dissociative ionisation": "e⁻ + RuI → Ru⁺ + I + 2 e⁻", "eV": {"ωB97M-V": 9.6, "PBE0-D3(BJ)": 9.89, "r²SCAN-D4": 10.17, "B2GP-PLYP-D3(BJ)": 9.77, "CCSD(T)": 9.77}, "agreement": "They agree on its sign, and span 0.57 eV (6% of ωB97M-V's).", "of_which_eV": {"zero-point": -0.01, "spin–orbit": -0.42}, "dissociation_energy_of_RuI⁺_into_these_in_ωB97M-V_eV": 1.61}, {"dissociative ionisation": "e⁻ + RuI → Ru + I⁺ + 2 e⁻", "eV": {"ωB97M-V": 13.04, "PBE0-D3(BJ)": 12.94, "r²SCAN-D4": 13.04, "B2GP-PLYP-D3(BJ)": 12.88, "CCSD(T)": 12.82}, "agreement": "They agree on its sign, and span 0.22 eV (2% of ωB97M-V's).", "of_which_eV": {"zero-point": -0.01, "spin–orbit": -0.48}, "dissociation_energy_of_RuI⁺_into_these_in_ωB97M-V_eV": 5.05}, {"dissociative attachment": "e⁻ + RuI → Ru⁻ + I", "eV": {"ωB97M-V": 1.77, "PBE0-D3(BJ)": 1.8, "r²SCAN-D4": 1.82, "B2GP-PLYP-D3(BJ)": 1.76, "CCSD(T)": 1.53}, "agreement": "They agree on its sign, and span 0.29 eV (16% of ωB97M-V's).", "of_which_eV": {"zero-point": -0.01, "spin–orbit": -0.28}, "dissociation_energy_of_RuI⁻_into_these_in_ωB97M-V_eV": 3.23}, {"dissociative attachment": "e⁻ + RuI → Ru + I⁻", "eV": {"ωB97M-V": -0.2, "PBE0-D3(BJ)": -0.39, "r²SCAN-D4": -0.35, "B2GP-PLYP-D3(BJ)": -0.3, "CCSD(T)": -0.38}, "agreement": "They agree on its sign, and span 0.19 eV (95% of ωB97M-V's).", "of_which_eV": {"zero-point": -0.01, "spin–orbit": 0.03}, "dissociation_energy_of_RuI⁻_into_these_in_ωB97M-V_eV": 1.25}, {"ion pair": "e⁻ + RuI → Ru⁺ + I⁻ + e⁻", "eV": {"ωB97M-V": 6.68, "PBE0-D3(BJ)": 6.92, "r²SCAN-D4": 7.16, "B2GP-PLYP-D3(BJ)": 6.85, "CCSD(T)": 6.83}, "agreement": "They agree on its sign, and span 0.48 eV (7% of ωB97M-V's).", "of_which_eV": {"zero-point": -0.01, "spin–orbit": -0.12}}]}], "notes": ["In ωB97M-V the lowest dissociative ionisation here is e⁻ + RuI → Ru⁺ + I + 2 e⁻, at 9.60 eV. It's the lowest in the other methods too.", "In ωB97M-V the lowest dissociative attachment here is e⁻ + RuI → Ru + I⁻, at -0.20 eV. It's the lowest in the other methods too."]}, "structures": [{"species": "RuI", "spin": "quartet", "⟨S²⟩_in_ωB97M-V": 3.76, "spins_relaxed": ["doublet", "quartet"], "in_ωB97X-D3(BJ)": {"parts": [{"part": "Ru", "count": 1, "Hirshfeld_charge_e": 0.27, "Hirshfeld_spin": 2.81}, {"part": "I", "count": 1, "distances_Å": {"Ru–I": 2.515}, "Hirshfeld_charge_e": -0.27, "Hirshfeld_spin": 0.19}], "zero_point_energy_eV": 0.009, "harmonic_wavenumbers_cm⁻¹": "146", "atoms_Å": "Ru 0.000 0.000 0.000; I 0.266 1.113 2.240"}}, {"species": "RuI⁺", "spin": "quintet", "⟨S²⟩_in_ωB97M-V": 6.01, "spins_relaxed": ["singlet", "triplet", "quintet", "septet"], "starts_relaxed": {"by DFT": 10}, "in_ωB97X-D3(BJ)": {"parts": [{"part": "Ru", "count": 1, "Hirshfeld_charge_e": 0.81, "Hirshfeld_spin": 3.35}, {"part": "I", "count": 1, "distances_Å": {"Ru–I": 2.428}, "Hirshfeld_charge_e": 0.19, "Hirshfeld_spin": 0.65}], "zero_point_energy_eV": 0.018, "harmonic_wavenumbers_cm⁻¹": "288", "atoms_Å": "Ru 0.000 0.000 0.000; I 0.265 1.055 2.170"}}, {"species": "RuI⁻", "spin": "quintet", "⟨S²⟩_in_ωB97M-V": 6.01, "spins_relaxed": ["singlet", "triplet", "quintet"], "electronic_energies_of_other_low_spins_over_this_one_eV": {"triplet": {"ωB97M-V": 0.15, "PBE0-D3(BJ)": 0.29, "r²SCAN-D4": 0.34, "B2GP-PLYP-D3(BJ)": 0.34, "note": "This is a mixture of spins (⟨S²⟩ is 2.66 in ωB97M-V), so the pure triplet's gap may differ much."}}, "starts_relaxed": {"by DFT": 12}, "in_ωB97X-D3(BJ)": {"parts": [{"part": "Ru", "count": 1, "Hirshfeld_charge_e": -0.47, "Hirshfeld_spin": 3.81}, {"part": "I", "count": 1, "distances_Å": {"Ru–I": 2.678}, "Hirshfeld_charge_e": -0.53, "Hirshfeld_spin": 0.19}], "zero_point_energy_eV": 0.01, "harmonic_wavenumbers_cm⁻¹": "162", "atoms_Å": "Ru 0.000 0.000 0.000; I 0.250 1.199 2.381"}}], "notes_on_the_results": {"doubts": ["The spin–orbit shift, which is only rough for a transition metal's ions, is 0.48 eV for e⁻ + RuI → Ru + I⁺ + 2 e⁻ (and over 0.1 eV for 4 more thresholds).", "The lowest state of RuI at the anion's structure differs from the anion's by more than one electron's orbital, so a spectrum's first strong band may be another's."]}, "run_times": ["ωB97X-D3(BJ) relaxations of a neutral species, with its vibrations, and its single points in four functionals and with spin–orbit coupling, and its ions at that structure, its Hartree–Fock orbitals and its dipole in small fields, in PySCF, 3 runs (1 to 2 atoms): 43 to 481 s each on 4 vCPUs (AMD EPYC, Intel Xeon).", "CCSD(T) in a quadruple-zeta basis, in PySCF, 3 runs (2 atoms): 108 to 372 s each on 8 vCPUs (AMD EPYC, Intel Xeon).", "ωB97X-D3(BJ) relaxations of a cation, with its vibrations, and its single points in four functionals and with spin–orbit coupling, in PySCF, 3 runs (1 to 2 atoms): 61 to 207 s each on 4 vCPUs (AMD EPYC, Intel Xeon).", "ωB97X-D3(BJ) relaxations of an anion, with its vibrations, and its single points in four functionals and with spin–orbit coupling, in PySCF, 3 runs (1 to 2 atoms): 39 to 408 s each on 4 vCPUs (AMD EPYC, Intel Xeon).", "CCSD(T) in a quadruple-zeta basis, in PySCF, 6 runs (1 atoms): 11 to 47 s each on 4 vCPUs (AMD EPYC)."]}